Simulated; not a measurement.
{"formula": "Cs2GeO3", "space_group": "P2_1/c", "property": "refractive index and optical absorption", "method": {"name": "r²SCAN by independent particles, moved to HSE06's gap, without excitons, local fields, phonons or spin–orbit coupling", "program": "dft", "known_error": "In our tests on 54 crystals with direct gaps over 1.2 eV, it missed the refractive index measured below the gap by 3% on average, while Abbe numbers were about a quarter too high, and absorption near the edge was often only half the measured."}, "notes": ["The remaining notes are on the crystal's structure and ground state.", "The gap in r²SCAN is typically 20 to 30% too narrow, by our tests."], "structure": {"cell": {"a": 6.987, "b": 14.222, "c": 17.476, "beta": 108.01}, "sites": [["Cs", "4e", -0.0051, 0.1087, 0.4158], ["Cs", "4e", 0.1112, 0.1224, 0.8634], ["Cs", "4e", 0.1261, 0.691, 0.3042], ["Cs", "4e", 0.2801, 0.5868, 0.5298], ["Cs", "4e", 0.3499, 0.5119, 0.7818], ["Cs", "4e", 0.4479, 0.6572, 0.9906], ["Ge", "4e", 0.1616, 0.1301, 0.6347], ["Ge", "4e", 0.2693, 0.151, 0.1036], ["Ge", "4e", 0.4547, 0.244, 0.2834], ["O", "4e", 0.068, 0.5962, 0.8566], ["O", "4e", 0.1062, 0.0622, 0.1109], ["O", "4e", 0.1202, 0.2423, 0.5825], ["O", "4e", 0.2744, 0.0551, 0.5837], ["O", "4e", 0.2978, 0.7296, 0.6644], ["O", "4e", 0.306, 0.1947, 0.3359], ["O", "4e", 0.3297, 0.15, 0.7354], ["O", "4e", 0.3978, 0.1357, 0.0346], ["O", "4e", 0.4573, 0.1692, 0.2002]], "relaxed_in": "r²SCAN", "starting_structure": "a measured one from the Crystallography Open Database"}, "values": {"refractive_index_at_long_wavelengths": 1.68, "electronic_permittivity": 2.81, "refractive_index_at_589_nm": 1.7, "refractive_index_at_589_nm_by_polarisation": {"along b": 1.69, "at 33° from c": 1.69, "at 15° from a": 1.71}, "birefringence_at_long_wavelengths": 0.019, "birefringence_at_589_nm": 0.019, "abbe_number": 44, "onset_of_direct_absorption_at_1_per_μm_eV": 5.22, "onset_above_band_gap_eV": 0.44, "onset_of_direct_absorption_at_10_per_μm_eV": 6.13, "direct_absorption_at_589_nm_per_μm": 0, "efficiency_of_an_ideal_solar_cell_0.5_μm_thick_by_direct_absorption_percent": 0.0}, "ground_state": {"method": "r²SCAN", "program": "dft", "energy_above_hull_meV_per_atom": 0, "magnetic_order": "none"}, "notes_on_the_results": {"notes": ["Every transition is moved up by 0.97 eV, which makes the least direct gap 4.78 eV, as in HSE06. That is also its band gap.", "The transition across r²SCAN's least direct gap, at Γ, is weak: its Kane energy 2|p|²/m is 0.05 eV, as a mean over polarisations. That is summed over the 3 transitions within about 0.03 eV of the lowest. The first transition at that point whose mean Kane energy is 1 eV or more lies 0.50 eV higher.", "Direct absorption that is under 1 per μm, but can still matter in a thick piece, begins at the least direct gap of 4.78 eV.", "Some polarisation reaches 1 per μm at 5.18 eV, and at 5.29 eV all of them do, a spread of 0.11 eV. The first polarisation lies at 33° from a and the last perpendicular to the bc plane, 49° apart.", "Up to 12 eV, the mean ε₂, smoothed by 0.1 eV, has a peak of 2.4 at 7.4 eV.", "The onsets share the error of HSE06's gap. In our tests on crystals other than halides to which it gave 4 to 6 eV, HSE06 missed 14 measured band gaps by 0.4 eV on average, nearly always too narrow, and 28 edges of absorption by as much, either way."]}, "run_times": {"this_property": ["HSE06 single point (72 atoms, 4 k-points): 55 s on 32 vCPUs (Intel Xeon).", "r²SCAN single point with independent-particle optics (72 atoms, 12 k-points, 604 bands, k·p interpolation between the k-points): 2.1 min on 16 vCPUs (AMD EPYC).", "r²SCAN single point with independent-particle optics (72 atoms, 12 k-points, 1 k-point for the optics, 155 empty bands): 74 s on 16 vCPUs (AMD EPYC).", "Together these used 83 vCPU-minutes."]}}